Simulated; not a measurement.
{"step": "Ti(CH3CH(CH2)CH3)F3* → Ti(CH3C(CH2)CH3)F3* + H*", "abbreviations": {"CH3CH(CH2)CH3": "isobutyl, C4H9"}, "face": "γ-TiAl(110)", "about": "Part of a network of reactions for the thermal atomic layer deposition of TiAl on itself. The slab was cut from the crystal at rev-vdW-DF2's lattice (a = 2.808, c = 4.064 Å), and is 8.4 Å thick, with its lowest 57% of atoms held and Al outermost. Its indices are those of the usual four-atom cell, whose a is √2 times that one. In rev-vdW-DF2 it had the lowest surface energy, by only 1 to 3%, of 8 endings of 5 low-index faces that aren't polar, each in its smallest cell, at chemical potentials midway between those of the film's equilibria with its two neighbouring solids. In rev-vdW-DF2's tests of this slab with Cl, CO and an adatom, a finer k-mesh than the energies' moved an energy of adsorption by up to 0.02 eV (1.3%), a wider cell (where the site was the same) by 0.02 eV (1.4%), and more held layers by 0.09 eV (6.0%), where the percentages are of those energies' mean size. The film is taken to be this form of the crystal, though it may grow in another, or be amorphous. The clean slab has no moment in rev-vdW-DF2, but r²SCAN+rVV10 has a magnetic state that is 5 meV an atom lower, which isn't used.", "method": "Plane-wave PAW DFT in our DFT code. rev-vdW-DF2 made the structures and vibrations, from starts that learned potentials proposed, and r²SCAN+rVV10, optB88-vdW and RPBE are single points on those structures. optB88-vdW is close kin to rev-vdW-DF2, so their agreement shows little, and RPBE has no dispersion, so it binds large fragments too weakly. A star marks what is adsorbed. Each fragment is alone in its cell on a clean face, where a film that grows is crowded and rough. Energies are electronic, with no zero-point energy unless they say so. The slab is Al48Ti36, with its lowest 48 atoms held, in a cell of 1.37 nm² by 27.5 Å, with a dipole correction. Its k-mesh is 2×2 shifted for structures and 3×3 for energies, which are extrapolated from a Gaussian smearing of 0.2 eV. Each energy had a search for lower electronic states. rev-vdW-DF2's also tested for a magnet, and the other methods have spin only where it found one. Wavenumbers are with the slab held still, so by the reduced mass the stretch of a bond to one of its atoms is too low, by up to about half where that atom is much the lighter. Reactants and products are each at their lowest found, and apart, from runs that aren't among those timed here. Atoms count as bonded within 1.22 times the sum of their covalent radii plus 0.1 Å, and hollows of different stacking aren't told apart.", "search": "The learned potential PET-MAD began 18 scans and 40 guesses with the bonds half made, and refined the lowest, which it also tried at 24 other places. Another learned potential climbed from 32 copies of the lowest tops. DFT tried 1 of the lowest paths, and a lower one may exist. Moves between sites and conformers are taken to be faster than the step. One calculator jumped between all these structures, which is the likely cause of any warning on its trajectory's energy.", "known_errors": ["Against 15 barriers of small molecules on Ru, Rh, Ir and NiAl, derived from measurements (three are those of functionals that match molecular beams, one of them RPBE), the mean absolute error was 0.41 eV (46% of the mean size) in rev-vdW-DF2, 0.50 (55%) in r²SCAN+rVV10, 0.35 (39%) in optB88-vdW and 0.16 (18%) in RPBE. On average rev-vdW-DF2 put the 7 from the gas 0.56 eV (77%) too low, the 5 splittings on the surface 0.29 eV (31%) too low and the 3 recombinations 0.28 eV (22%) too high. In rev-vdW-DF2, 29 differences between them of over 0.2 eV (0.87 on average) were 58% off, and 86% had the right sign. So rev-vdW-DF2 missed our pass mark (0.2 eV and 25%, with differences under 50% off and 85% right in sign). RPBE met it. Trends between faces are barely tested. No measured case had a halogen, a precursor or a large ligand, or was on Mo or a silicide.", "In all 26 whole reactions that were checked against tabulated enthalpies (of metal halides, carbonyls and RuO₄), all four methods put the way from the gaseous precursor to the film too far uphill, by a mean 1.6 to 1.9 eV a molecule (47% to 57% of the mean size). Their spread doesn't show this error, and how it's shared among the steps is unknown.", "A random 162 steps were searched again on PET-MAD alone, about three times as hard and from another seed. In rev-vdW-DF2 its top was over 0.1 eV lower (about 14% of a typical barrier) in 24, and that much higher in 11. Only 10 of the lower ones were converged saddles that lead to the products, and those were at most 0.5 eV lower.", "As a test of the program alone, VASP made r²SCAN+rVV10 single points on the same structures for 1099 steps of smaller fragments without spin. Its barriers differed from our DFT code's by a mean 0.004 eV (0.6% of their mean size), and by at most 0.03."], "outcome": "The top is a saddle that was converged on DFT's forces, with a negative curvature along its mode. DFT relaxations from its two sides gave the structures before and after it. Those could stop at 0.05 eV/Å, so either may be a shelf and no true minimum.", "top_above_the_reactants_eV": {"rev-vdW-DF2": 0.52, "r²SCAN+rVV10": 0.55, "optB88-vdW": 0.51, "RPBE": 0.6, "range": "0.09 eV, 17% of their mean size (0.04 eV without RPBE)"}, "reaction_energy_eV": {"rev-vdW-DF2": 0.18, "r²SCAN+rVV10": 0.19, "optB88-vdW": 0.18, "RPBE": 0.32, "range": "0.14 eV, 64% of their mean size (0.01 eV without RPBE)", "signs": "agree"}, "rates": {"about": "By transition-state theory, at kT/h over the highest in free energy of the top and the two sides, with no tunnelling, diffusion or count of equivalent paths. Where two fragments meet, a constant is per site, and is to be multiplied by both coverages. The adsorbate's atoms vibrate harmonically on a rigid slab, with imaginary modes and those under 50 cm⁻¹ raised to that, which understates the entropy of what is loosely bound.", "°C": [200, 300, 400], "forward": {"rev-vdW-DF2_zero_point_change_to_the_top_eV": -0.13, "rev-vdW-DF2_prefactor_over_the_top_at_300_°C_per_s": "7.2e+12", "log10_rate_constant_per_s": {"rev-vdW-DF2": [8.7, 9.5, 10.1], "r²SCAN+rVV10": [8.3, 9.2, 9.8], "optB88-vdW": [8.8, 9.5, 10.1], "RPBE": [7.8, 8.7, 9.4], "range": [1.0, 0.8, 0.7], "range_without_RPBE": [0.5, 0.3, 0.3]}}, "backward": {"rev-vdW-DF2_zero_point_change_to_the_top_eV": 0.02, "rev-vdW-DF2_prefactor_over_the_top_at_300_°C_per_s": "8.6e+12", "log10_rate_constant_per_s": {"rev-vdW-DF2": [9.1, 9.8, 10.3], "r²SCAN+rVV10": [8.9, 9.6, 10.1], "optB88-vdW": [9.1, 9.8, 10.3], "RPBE": [9.6, 10.2, 10.7], "range": [0.7, 0.6, 0.6], "range_without_RPBE": [0.2, 0.2, 0.2]}}}, "in_rev-vdW-DF2": {"apart": {"Ti(CH3CH(CH2)CH3)F3*": "Ti to 4 Al and 1 Ti; C to 1 Al; F to 1 Al (×3)", "Ti(CH3C(CH2)CH3)F3*": "Ti to 4 Al and 1 Ti; C to 1 Al; F to 1 Al (×3)", "H*": "H to 1 Al and 2 Ti"}, "along_the_path": {"before": {"eV_against_the_top_on_the_structures_mesh": -0.02, "parting_C5–H6_Å": 1.27, "bonded": "Ti to 4 Al and 1 Ti; F to 1 Al (×3)"}, "top": {"eV_against_the_top_on_the_structures_mesh": 0.0, "parting_C5–H6_Å": 1.47, "bonded": "Ti to 4 Al and 1 Ti; H to 1 Al; F to 1 Al (×3)"}, "after": {"eV_against_the_top_on_the_structures_mesh": -0.22, "parting_C5–H6_Å": 2.38, "bonded": "Ti to 4 Al and 1 Ti; H to 1 Al; F to 1 Al (×3)"}}, "at_the_top": {"bonds_to_the_slab_Å": {"Ti1–Ti(s)": [2.81], "Ti1–Al(s)": [2.86, 2.87, 2.88, 2.89], "H6–Al(s)": [2.0], "F15–Al(s)": [1.83], "F16–Al(s)": [1.84], "F17–Al(s)": [1.84]}, "own_bonds_Å": {"Ti1–C2": 2.25, "Ti1–C5": 2.54, "C2–C5": 1.42, "Ti1–H6": 1.86, "C5–C7": 1.52, "C5–C11": 1.52, "Ti1–F15": 2.05, "Ti1–F16": 2.03, "Ti1–F17": 2.06}, "bader_charge_e": "not given, as its basins were doubtful", "work_function_eV": {"clean": 4.29, "with_it": 4.13}, "d_band_centre_of_the_bonded_atoms_when_clean_eV": 1.13, "largest_move_of_a_slab_atom_Å": 0.18, "wavenumbers_cm-1": "469i 53 71 102 120 126 145 163 174 188 213 218 244 258 312 325 348 378 400 410 415 439 454 565 699 811 854 869 937 950 1019 1026 1105 1242 1321 1350 1364 1424 1427 1428 1446 1451 1509 2928 2933 2985 2991 3035 3036 3037 3127", "structure_Å": "Ti1 0.00 0.00 1.54; C2 0.22 0.31 3.75; H3 0.55 -0.66 4.12; H4 -0.77 0.64 4.06; C5 1.20 1.27 3.37; H6 1.32 1.26 1.91; C7 2.66 0.96 3.65; H8 3.33 1.57 3.02; H9 2.87 1.20 4.70; H10 2.89 -0.10 3.48; C11 0.84 2.74 3.51; H12 1.52 3.38 2.91; H13 0.96 3.03 4.57; H14 -0.19 2.94 3.20; F15 -1.50 1.36 1.84; F16 1.49 -1.34 1.88; F17 -1.50 -1.36 1.92; Ti(s) -0.04 -0.03 -1.27; Al(s) 2.04 -1.46 0.13; Al(s) -2.05 -1.48 0.17; Al(s) 2.01 1.38 0.03; Al(s) -2.09 1.40 0.10"}}, "run_times": ["a search for a fragment's poses with the learned potential PET-MAD (101 atoms): 772 s on 16 vCPUs (AMD EPYC).", "a search for a step's saddles with the learned potential PET-MAD (101 atoms): 980 s on 16 vCPUs (AMD EPYC).", "rev-vdW-DF2 search for a saddle and its ends in our DFT code, with the learned potential PET-MAD choosing the steps (101 atoms): 554 s on 16 vCPUs (AMD EPYC).", "rev-vdW-DF2 relaxation of a slab in our DFT code (84 atoms): 24 s on 16 vCPUs (AMD EPYC).", "rev-vdW-DF2 single point on a slab in our DFT code, with a search for lower electronic states, 3 runs (84 to 101 atoms): 22 to 794 s each on 16 vCPUs (AMD EPYC, Intel Xeon).", "r²SCAN+rVV10 single point on a slab in our DFT code, with a search for lower electronic states, 2 runs (84 to 101 atoms): 122 to 196 s each on 16 vCPUs (AMD EPYC).", "optB88-vdW single point on a slab in our DFT code, with a search for lower electronic states, 2 runs (84 to 101 atoms): 37 to 63 s each on 16 vCPUs (AMD EPYC).", "RPBE single point on a slab in our DFT code, with a search for lower electronic states, 2 runs (84 to 101 atoms): 27 to 71 s each on 16 vCPUs (AMD EPYC).", "searches for saddles and their ends with a learned potential, and not DFT (101 atoms): 49 s on one shared H100.", "rev-vdW-DF2 force constants of an adsorbate by finite differences in our DFT code, 3 runs (101 atoms): 510 to 2,017 s each on 16 vCPUs (AMD EPYC, Intel Xeon)."]}